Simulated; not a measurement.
{"formula": "Sc3Ni4Ge2Si2", "space_group": "Immm", "property": "relaxed structure and formation energy", "method": {"name": "r²SCAN", "program": "dft", "known_error": "On alloys and other crystals with few anions or none in our tests, it missed measured formation enthalpies by 0.05 eV per atom and volumes by 1.5% on average. Its competing phases and elements may have used any of our builds. Put on one zero, their energies agreed within 0.13 meV per atom in nine of ten, but about one magnetic run in fifty ended in another state."}, "notes": ["A learned potential took the relaxation's first steps, and DFT finished it. No distortion of lower symmetry was looked for, except any that an order of spins or orbitals brings, so the crystal may be unstable against one.", "The hull is built from a list of measured and predicted phases of these elements, in the same method. Most of those were relaxed by a learned potential and then loosely by DFT, which in a few left the potential's cell as it was.", "In our tests the cohesive energies of 22 transition metals missed by 0.4 eV per atom on average, and a compound carries its elements' errors in proportion.", "The states at the Fermi level are averaged over about 0.1 eV.", "A label such as Sc1 counts that element's sites, in the structure's order."], "structure": {"cell": {"a": 3.894, "b": 6.508, "c": 12.664}, "sites": [["Sc", "2a", 0, 0, 0], ["Sc", "4j", 0.5, 0, 0.3743], ["Ni", "8l", 0, 0.3045, 0.3282], ["Ge", "4i", 0, 0, 0.2201], ["Si", "4h", 0, 0.1877, 0.5]], "relaxed_in": "r²SCAN", "before_relaxation": {"source": "a calculated one from the Open Quantum Materials Database", "space_group": "Immm", "cell": {"a": 3.907, "b": 6.546, "c": 12.763}, "sites": [["Sc", "2a", 0, 0, 0], ["Sc", "4j", 0.5, 0, 0.3748], ["Ni", "8l", 0, 0.3042, 0.3286], ["Ge", "4i", 0, 0, 0.2199], ["Si", "4h", 0, 0.1877, 0.5]]}}, "values": {"formation_energy_eV_per_atom": -0.778, "energy_above_hull_meV_per_atom": 75, "cohesive_energy_eV_per_atom": 5.12, "band_gap_eV": 0.0, "states_at_fermi_level_per_eV_per_atom": 0.54, "unenhanced_sommerfeld_coefficient_mJ_per_K2_per_mol_of_atoms": 1.26, "density_g_per_cm3": 5.91, "volume_Å3_per_atom": 14.59, "magnetic_order": "none", "dimensions_of_bonding": 3, "is_polar": false, "nearest_neighbours_Å": {"Ni–Si": 2.3, "Ni–Ge": 2.41, "Sc–Ge": 2.76}, "neighbours": {"Sc1": "2 Ge at 2.79 Å, 4 Si at 2.81 Å, 8 Ni at 3.18 Å and 4 Sc at 3.62 Å", "Sc2": "2 Ge at 2.76 Å, 4 Si at 2.80 Å, 6 Ni (4 at 2.84 and 2 at 2.86 Å) and 3 Sc (1 at 3.18 and 2 at 3.62 Å) [2 more Ge at 3.47 Å]", "Ni": "1 Si at 2.30 Å, 3 Ge at 2.41 Å, 1 Ni at 2.55 Å and 5 Sc (2 at 2.84, 1 at 2.86 and 2 at 3.18 Å) [2 more Ni at 2.87 Å]", "Ge": "6 Ni at 2.41 Å and 3 Sc (2 at 2.76 and 1 at 2.79 Å)", "Si": "2 Ni at 2.30 Å, 1 Si at 2.44 Å and 6 Sc (4 at 2.80 and 2 at 2.81 Å)"}, "shortest_distances_of_other_pairs_Å": {"Ge–Si": 3.75, "Ge–Ge": 3.87}, "lowest_mixture_of_other_formulas": [{"formula": "ScNiGe", "space_group": "Pnma", "share_of_atoms": 0.545, "formation_energy_eV_per_atom": -0.849, "structure_is_from": "the Materials Project"}, {"formula": "ScNi2Si2", "space_group": "I4/mmm", "share_of_atoms": 0.455, "formation_energy_eV_per_atom": -0.806, "structure_is_from": "the Materials Project"}], "energy_above_that_mixture_meV_per_atom": 51}, "notes_on_the_results": {"notes": ["The formation energy is relative to hcp Sc (ferromagnetic in r²SCAN, unlike the real metal; the moments lower that metal by about 40 meV per Sc atom), ferromagnetic fcc Ni, diamond Ge and diamond Si.", "The crystal lies 75 meV per atom above another structure of this formula, one from OQMD in space group Immm too but with its atoms arranged differently. That structure has a formation energy of −0.853 eV per atom and 14.4 Å³ per atom, and is listed with 11 atoms in its primitive cell. On its own mesh of k-points, that structure's gap is zero in r²SCAN.", "No lower state came from starting with parallel or opposed spins."]}, "run_times": {"relaxation_and_ground_state": ["The learned potential PET-OMat, first guess at the structure, which DFT may not use (11 atoms): 10 s on 4 vCPUs (AMD EPYC).", "r²SCAN single point, 7 runs (11 atoms): from 10 s (72 k-points, spin-polarised) to 38 s (192 k-points, spin-polarised, light settings) on 4 vCPUs, summing to 2.2 min.", "r²SCAN single point, 4 runs: from 5 s (11 atoms, 648 k-points) to 33 s (22 atoms, 96 k-points, spin-polarised, light settings) on 16 vCPUs, summing to 58 s.", "r²SCAN relaxation (11 atoms, 240 k-points, 5 steps): 8 s on 16 vCPUs (AMD EPYC).", "r²SCAN single point with band energies (11 atoms, 288 k-points, bands at 233 k-points): 10 s on 16 vCPUs (AMD EPYC).", "Together these used 30 vCPU-minutes."]}}